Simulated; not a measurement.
{"formula": "NiBiSb", "space_group": "Pmn2_1", "property": "Mössbauer parameters", "of": {"nucleus": "121Sb"}, "method": {"name": "r²SCAN", "program": "dft", "known_error": "In our tests its isomer shifts missed 16 measured ones by 0.5 mm/s on average, and its quadrupole couplings missed 83 measured ones of various elements, three of them Sb's, by 10% in the median."}, "notes": ["The parameters are for atoms at rest. Velocities are for the γ ray of 37.13 keV. The coupling is eQVzz, for the ground level's tabulated quadrupole moment Q of −543 mb (Stone, IAEA, INDC(NDS)-0833, 2021).", "The isomer shift is against InSb, from the density at the nucleus by a straight line that is fitted to the measured shifts of 16 sites. In our tests that line put InSb itself at +0.47 mm/s, and not at zero. How well it ranks similar crystals hasn't been tested.", "Spin–orbit coupling is left out, which can move the gradients at and beside Bi and Sb. In our tests it moved some heavy elements' by next to nothing, and Bi's in Bi₂Se₃ by over half."], "structure": {"cell": {"a": 3.916, "b": 5.333, "c": 6.468}, "sites": [["Ni", "2a", 0, 0.2305, 0], ["Bi", "2a", 0, 0.4711, 0.3592], ["Sb", "2a", 0, 0.0281, 0.6454]], "relaxed_in": "r²SCAN", "starting_structure": "a calculated one from the Alexandria database"}, "values": {"sites": {"Sb": {"isomer_shift_mm_per_s": -0.89, "quadrupole_coupling_mm_per_s": -5.16, "Vzz_1e21_V_per_m2": 11.8, "asymmetry": 0.3, "Vzz_axis": "at 87° to its shortest bond (to Ni)"}}}, "ground_state": {"method": "r²SCAN", "program": "dft", "energy_above_hull_meV_per_atom": 83, "magnetic_order": "none"}, "notes_on_the_results": {"notes": ["By Löwdin's projections, Sb's valence shell holds 1.76 s and 3.38 p electrons, of which the p orbital along the axis of Vzz holds 1.03 electrons, and the two across it 1.17 each on average. These counts move charge from anions to cations, so they compare only between sites with like neighbours, and to about 0.03 electron. In our tests an imbalance of under 0.2 electron followed the gradient poorly. In a few test crystals an s electron was worth about −19 mm/s of shift, and a p electron +1."]}, "run_times": {"this_property": ["r²SCAN single point with electric field gradients (6 atoms, 2,970 k-points): 21 s on 16 vCPUs (AMD EPYC).", "r²SCAN single point with electric field gradients (6 atoms, 1,344 k-points): 81 s on 4 vCPUs (Intel Xeon).", "r²SCAN single point (6 atoms, 672 k-points): 58 s on 4 vCPUs (Intel Xeon).", "Together these used 15 vCPU-minutes."]}}